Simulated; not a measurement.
{"formula": "Hf2InC", "space_group": "P6_3/mmc", "property": "sound speeds, the Debye temperature, and rough estimates of the thermal conductivity", "method": {"name": "Christoffel's equation for sound, starting from the crystal as relaxed in revTPSS", "program": "VASP 6.6.1", "run_in": "revTPSS", "by_quantity": ["Debye temperature, longitudinal speed of sound, transverse speed of sound: revTPSS, from the elastic constants"], "in_general": "The elastic constants, from strained cells in the ground state's own method, give the speeds and the Debye temperature. Cahill's model gives the conductivity of a glass, and Slack's formula a rough one for the crystal, with no scattering calculated and the anharmonicity guessed from Poisson's ratio. In our test on 51 measured crystals, with r²SCAN's elastic constants, Slack's was typically off by a factor of 2.6, either way. The ground state's own program gives the stresses. Our own scripts fit the elastic constants to them, and apply the published formulas."}, "values": {"longitudinal_sound_speed_of_a_polycrystal_in_km/s": 4.9, "shear_sound_speed_of_a_polycrystal_in_km/s": 2.97, "Debye_mean_of_the_sound_speeds_in_km/s": 3.28, "highest_sound_speed_in_any_direction_in_km/s": 5.05, "lowest_sound_speed_in_any_direction_in_km/s": 2.83, "acoustic_impedance_of_a_polycrystal_in_MRayl": 56.9, "Debye_temperature_from_the_elastic_constants_in_K": 377, "least_lattice_thermal_conductivity_at_300_K_by_Cahill's_model_in_W/(m_K)": 0.82, "lattice_thermal_conductivity_at_300_K_by_Slack's_formula_in_W/(m_K)": null}, "structure": {"cell": {"a": 3.294, "c": 14.711}, "sites": [["Hf", "4f", "1/3", "2/3", 0.5829], ["In", "2c", "1/3", "2/3", 0.25], ["C", "2a", 0, 0, 0]], "relaxed_in": "revTPSS", "starting_structure": "a calculated one from the Materials Project"}, "notes_on_the_results": {"notes": ["Sound, from the elastic constants by VASP's revTPSS: in a polycrystal 4.90 km/s lengthwise and 2.97 in shear, from a bulk modulus of 142 GPa, a shear modulus of 102 GPa and a density of 11.62 g/cm³. Its acoustic impedance is 56.9 MRayl.", "The three waves' speeds in km/s are 5.05, 3.11 and 2.83 along a; 4.77, 2.83 and 2.83 along c. Over all directions they range from 2.83 to 5.05.", "Debye temperature: 377 K, from a mean speed of 3.28 km/s, which is over the single crystal's directions and weights the slowest waves most.", "Cahill's model gives 0.82 W/(m K) at 300 K for the conductivity that its lattice would have as a glass, which is roughly the least that it could have.", "In revTPSS it is a metal, whose electrons carry and scatter heat, so Slack's estimate is left out."]}, "run_times": {"this_calculation": ["The learned potential PET-OMat, finite-difference Hessian to precondition DFT's relaxation, 4 runs (8 atoms): 10 to 11 s each on 4 vCPUs (AMD EPYC), summing to 42 s.", "VASP, revTPSS relaxation in a fixed cell for the elastic constants, 2 runs (8 atoms, 2,205 k-points, 3 steps): 6.8 to 13 min each on 16 vCPUs (AMD EPYC).", "VASP, revTPSS relaxation in a fixed cell for the elastic constants, 2 runs (8 atoms, 2,205 k-points): 27 min (3 steps) and 32 min (4 steps) on 32 vCPUs (AMD EPYC).", "Together these used 37 vCPU-hours."]}}